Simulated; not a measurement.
{"formula": "Ta4NiSi", "space_group": "I422", "property": "relaxed structure and formation energy", "method": {"name": "r²SCAN", "program": "dft", "known_error": "On alloys and other crystals with few anions or none in our tests, it missed measured formation enthalpies by 0.05 eV per atom and volumes by 1.5% on average. Its competing phases and elements may have used one too. Put on one zero, their energies agreed within 0.13 meV per atom in nine of ten, but about one magnetic run in fifty ended in another state."}, "notes": ["A learned potential took the relaxation's first steps, and DFT finished it. No distortion of lower symmetry was looked for, except any that an order of spins or orbitals brings, so the crystal may be unstable against one.", "The values with spin–orbit coupling rest on a further run, with no atom moved. All the others leave it out.", "The hull is built from a list of measured and predicted phases of these elements, in the same method. Most of those were relaxed by a learned potential and then loosely by DFT, which in a few left the potential's cell as it was.", "In our tests the cohesive energies of 22 transition metals missed by 0.4 eV per atom on average, and a compound carries its elements' errors in proportion.", "The states at the Fermi level are averaged over about 0.1 eV.", "The formation energy is relative to bcc Ta, ferromagnetic fcc Ni and diamond Si."], "structure": {"cell": {"a": 6.185, "c": 4.947}, "sites": [["Ta", "8j", 0.1589, 0.6589, 0.25], ["Ni", "2a", 0, 0, 0], ["Si", "2b", 0, 0, 0.5]], "relaxed_in": "r²SCAN", "before_relaxation": {"source": "a calculated one from the Open Quantum Materials Database", "space_group": "I422", "cell": {"a": 6.207, "c": 4.975}, "sites": [["Ta", "8j", 0.1586, 0.6586, 0.25], ["Ni", "2a", 0, 0, 0], ["Si", "2b", 0, 0, 0.5]]}}, "values": {"formation_energy_eV_per_atom": -0.495, "energy_above_hull_meV_per_atom": 0, "cohesive_energy_eV_per_atom": 7.35, "band_gap_eV": 0.0, "states_at_fermi_level_per_eV_per_atom": 0.46, "unenhanced_sommerfeld_coefficient_mJ_per_K2_per_mol_of_atoms": 1.08, "density_g_per_cm3": 14.22, "volume_Å3_per_atom": 15.77, "magnetic_order": "none", "formation_energy_with_spin_orbit_eV_per_atom": -0.503, "band_gap_with_spin_orbit_eV": 0.0, "states_at_fermi_level_with_spin_orbit_per_eV_per_atom": 0.48, "dimensions_of_bonding": 3, "is_polar": false, "nearest_neighbours_Å": {"Ni–Si": 2.47, "Ta–Ni": 2.64}, "neighbours": {"Ta": "2 Ni at 2.64 Å, 2 Si at 2.64 Å and 11 Ta at 2.78 to 3.29 Å", "Ni": "2 Si at 2.47 Å and 8 Ta at 2.64 Å", "Si": "2 Ni at 2.47 Å and 8 Ta at 2.64 Å"}, "lowest_mixture_of_other_formulas": [{"formula": "Ta2Ni", "space_group": "I4/mcm", "share_of_atoms": 0.5, "formation_energy_eV_per_atom": -0.253, "structure_is_from": "the Materials Project"}, {"formula": "Ta2Si", "space_group": "I4/mcm", "share_of_atoms": 0.5, "formation_energy_eV_per_atom": -0.611, "structure_is_from": "the Materials Project"}], "energy_above_that_mixture_meV_per_atom": -63}, "notes_on_the_results": {"notes": ["Another structure of this formula, one built by analogy in space group P4/mcc, lies 53 meV per atom above the crystal.", "The relaxed crystal is itself among the listed phases, one from OQMD.", "No lower state came from starting with parallel or opposed spins."]}, "run_times": {"relaxation_and_ground_state": ["The learned potential PET-OMat, first guess at the structure, which DFT may not use (6 atoms): 9 s on 4 vCPUs (AMD EPYC).", "r²SCAN single point, 10 runs: from 7 s (6 atoms, 7×7×7 k-mesh, light settings) to 33 s (12 atoms, 160 k-points, spin-polarised, light settings) on 4 vCPUs (AMD EPYC), summing to 2.2 min.", "r²SCAN single point (12 atoms, 180 k-points, spin-polarised, light settings): 13 s on 16 vCPUs (AMD EPYC).", "r²SCAN relaxation (6 atoms, 8×8×8 k-mesh, 5 steps): 16 s on 4 vCPUs (AMD EPYC).", "r²SCAN single point with band energies (6 atoms, 8×8×8 k-mesh, bands at 216 k-points): 26 s on 4 vCPUs (AMD EPYC).", "r²SCAN single point with density of states (6 atoms, 6×6×6 k-mesh, 12×12×12 k-mesh for the density of states): 14 s on 4 vCPUs (AMD EPYC).", "r²SCAN+SOC single point with density of states (6 atoms, 6×6×6 k-mesh, 12×12×12 k-mesh for the density of states): 17 s on 16 vCPUs (AMD EPYC).", "Together these used 21 vCPU-minutes."]}}